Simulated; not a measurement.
{"formula": "Rb2MoCl2F4", "space_group": "C2/m", "property": "orbital make-up of the electronic states", "method": {"name": "r²SCAN+U (U = 2.7 eV on Mo), with Löwdin's projections of the states", "program": "our DFT code", "known_error": "In our tests on eleven compounds of Cr to Ni, VASP's U, which acts on other orbitals than our DFT code's, gave the d states 1 to 9 points more of the valence edge, in one made the lowest empty state another band's, and moved the d states' centre up by up to 0.4 eV and the anion's p down by up to 0.6 in the five where those were compared, while another choice of orbitals often changes a share by 10 to 60% of itself."}, "notes": ["Our DFT code projects the states on free atoms' orbitals, made orthogonal by Löwdin's method, and our own script averages over energy, so counts and shares are approximate.", "A shell's centre is the mean energy of the middle 80% of its filled states, over all its element's atoms, and its marks are the means around their 10% and 90% points. Its count includes its share of the bonds, so a formally empty shell has one too.", "What a shell has below the lowest energy that is counted, as in the 2s bands of N, O and F, is left out, so its count can be short.", "Energies are from the valence-band top, and states are counted down to −12 eV, or −17 for Rb 4p. A shell may have gaps between its marks, so its centre is a mean and needn't be a level. Weight in a distant band can pull a mark far out, and the centre too.", "The U lowers the filled states of the shell that it acts on and raises the empty ones, so these figures depend on its size.", "The shares of the highest filled and the lowest empty state are means over any states that are degenerate with them. Those within 0.3 eV can differ, since a flatter band nearby can outweigh that state.", "The rest of the states lies in shells that aren't named, such as most elements' outer s, or in no orbital, as between the atoms. Most metals' empty p shells aren't projected on, so their neighbours' counts and shares take in part of that weight.", "These states are calculated without spin–orbit coupling, which would split Rb 4p.", "The remaining notes are on the crystal's structure and ground state.", "The gap in r²SCAN+U may be too narrow, but a U on Mo or W can also open a gap in a crystal that is really a metal.", "r²SCAN+U can choose the wrong magnetic order, or give one to a crystal that really has none."], "caution": "The crystal's structure or ground state is in some doubt; see the notes after the results.", "values": {"filled_shells": {"Rb 4p": {"electrons_per_atom": 6.0, "centre_eV": -9.1, "lower_mark_eV": -9.3, "upper_mark_eV": -8.9}, "Mo 4d": {"electrons_per_atom": 3.6, "centre_eV": -3.54, "lower_mark_eV": -5.6, "upper_mark_eV": -0.1}, "Cl 3p": {"electrons_per_atom": 5.6, "centre_eV": -1.92, "lower_mark_eV": -3.6, "upper_mark_eV": -1.2}, "F 2p": {"electrons_per_atom": 5.6, "centre_eV": -3.93, "lower_mark_eV": -5.4, "upper_mark_eV": -2.6}}, "shares_within_0.3_eV_of_the_valence_band_top_percent": {"Mo 4d": 48, "Cl 3p": 28, "F 2p": 21, "the rest": 3}, "shares_within_0.3_eV_of_the_conduction_band_bottom_percent": {"Mo 4d": 73, "F 2p": 22, "the rest": 5}, "shares_of_the_highest_filled_state_percent": {"Mo 4d": 47, "Cl 3p": 28, "F 2p": 22, "the rest": 2}, "shares_of_the_lowest_empty_state_percent": {"Mo 4d": 72, "F 2p": 22, "the rest": 6}}, "structure": {"cell": {"a": 12.188, "b": 6.234, "c": 5.16, "beta": 93.24}, "sites": [["Rb", "4i", 0.3597, 0, 0.3432], ["Mo", "2a", 0, 0, 0], ["Cl", "4i", 0.1828, 0, 0.8226], ["F", "8j", 0.0487, 0.2255, 0.2389]], "relaxed_in": "r²SCAN+U (U = 2.7 eV on Mo)", "starting_structure": "a calculated one, made by putting other elements into a structure from the Materials Project or the Crystallography Open Database and relaxing it with the learned potential PET-OMat"}, "ground_state": {"method": "r²SCAN+U", "program": "our DFT code", "energy_above_hull_meV_per_atom": 0, "magnetic_order": "antiferromagnetic", "kind_of_order_is_decided_in_this_method": false}, "notes_on_the_results": {"notes": ["The highest energy at which Rb 4p holds most of the states is −8.88 eV, and the next band begins 2.90 eV above that.", "The remaining notes are on the crystal's structure and ground state.", "The magnetic order is undecided, since the lowest states are too close to rank with confidence.", "The gap depends on the order: in r²SCAN+U and on the same k-points, another state, with a net moment of 2.0 μB per formula unit, has a gap that is 0.12 eV narrower.", "The electrons with a U may settle in several states, and this is the lowest that a search found in this cell."]}, "run_times": {"this_property": ["Our DFT code, r²SCAN+U single point with density of states (18 atoms, 60 k-points, 495-point k-mesh for the density of states, spin-polarised): 63 s on 16 vCPUs (Intel Xeon)."]}}